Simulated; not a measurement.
{"formula": "Tl2TiSb2Se6", "space_group": "C2/m", "property": "spin–orbit splittings at the band edges", "method": {"name": "r²SCAN with spin–orbit coupling", "program": "dft", "known_error": "In our tests on 11 semiconductors with no atom heavier than tellurium, r²SCAN's split-off energies were typically 5% under the measured ones (in Carrier and Wei, arXiv:cond-mat/0403409), while its gaps are usually too narrow, and its spin splittings have had only one test against measurement (Sakano et al., arXiv:1205.3005)."}, "notes": ["The bands, and so the gap, were made self-consistent with spin–orbit coupling, with no atom moved.", "The crystal has an inversion, which with time reversal keeps every level twofold, so no band's spins are split.", "Coordinates of k are in the reciprocal axes of the conventional cell.", "The remaining notes are on the crystal's structure and ground state.", "Without spin–orbit coupling, a narrow gap in r²SCAN+rVV10 of a compound of Sb, Te, Hg or Tl can be too wide as well as too narrow."], "values": {"r²SCAN_gap_without_the_coupling_eV": 0.62, "r²SCAN_gap_with_the_coupling_eV": 0.58, "valence_top_at": "zone-boundary point k = (0, 1, 0)", "conduction_bottom_at": "near k = (0.17, 0.54, −0.21)", "valence_spin_splitting_meV": 0, "valence_spin_splitting_coefficient_α_eV_Å": 0, "conduction_spin_splitting_meV": 0, "conduction_spin_splitting_coefficient_α_eV_Å": 0}, "structure": {"cell": {"a": 6.909, "b": 11.94, "c": 7.91, "beta": 107.87}, "sites": [["Tl", "4g", 0, 0.1717, 0], ["Ti", "2c", 0, 0, 0.5], ["Sb", "4h", 0, 0.3309, 0.5], ["Se", "4i", 0.237, 0, 0.2993], ["Se", "8j", 0.2251, 0.1521, 0.7005]], "relaxed_in": "r²SCAN+rVV10", "starting_structure": "a calculated one from the Alexandria database"}, "ground_state": {"method": "r²SCAN+rVV10", "program": "dft", "energy_above_hull_meV_per_atom": 16, "magnetic_order": "none"}, "notes_on_the_results": {"notes": ["Without the coupling, neither edge is a threefold level that lies clear of the other bands, so no split-off energy is given."]}, "run_times": {"this_property": ["r²SCAN single point, 2 runs (11 atoms): 16 s (32 k-points) and 42 s (160 k-points) on 4 vCPUs (Intel Xeon).", "r²SCAN single point with band energies, 2 runs (11 atoms, 84 k-points): 6 s (bands at 38 k-points) and 27 s (bands at 136 k-points) on 16 vCPUs.", "r²SCAN single point with band energies (11 atoms, 84 k-points, bands at 15 k-points): 41 s on 4 vCPUs (Intel Xeon).", "r²SCAN+SOC single point with band energies (11 atoms, 48 k-points, with a search for the band edges over many further k-points): 29 s on 16 vCPUs (Intel Xeon).", "Together these used 23 vCPU-minutes."]}}